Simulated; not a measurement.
{"formula": "FrMo(SO4)2", "space_group": "P-3", "property": "effective masses", "method": {"name": "r²SCAN+U without spin–orbit coupling or phonons, as the bare bands' conductivity masses, averaged over each edge's carriers at 300 K", "program": "The DFT code and BoltzTraP2 26.3.1"}, "notes": ["A carrier's mass is the harmonic mean over directions.", "The distance to the next band is the least at one k-point, among the states within 0.1 eV of the edge.", "A density-of-states mass is that of one band with both spins which would hold as many carriers.", "Spin–orbit coupling on its heavy atoms can change the masses markedly.", "The moments are held in their order, which a real crystal may have lost at 300 K. Another order, even of nearly the same energy, can halve or double a heavy mass.", "Values are capped at 50 mₑ. A heavier mass is only rough, and the interpolation's noise can make it far too light.", "These masses can depend strongly on the U, and with the same U two codes differed by a quarter in one of our tests. Real carriers in such a crystal may hop as small polarons, which are left out.", "The remaining notes are on the crystal's structure and ground state.", "Nearly all the compounds of Fr from which the hull is built are copies of like elements' compounds, so a missing competing phase is likelier than usual.", "The gap in r²SCAN+U may be too narrow, but a U on Mo or W can also open a gap in a crystal that is really a metal.", "r²SCAN+U can choose the wrong magnetic order, or give one to a crystal that really has none."], "caution": "Some of these results are doubtful; see the notes after them.", "values": {"electron_mass_mₑ": 7.8, "electron_masses_by_direction_mₑ": {"in the ab plane": 5.3, "along c": "over 50"}, "electron_density_of_states_mass_mₑ": 9.0, "effective_density_of_conduction_states_at_300_K_per_cm3": 6.8e+20, "conduction_bottom_at": "M", "distance_to_the_next_conduction_band_of_its_spin_eV": 0.02, "distance_to_the_conduction_bottom_of_the_other_spin_eV": 0.13, "hole_mass_mₑ": 16, "hole_masses_by_direction_mₑ": {"in the ab plane": 11, "along c": "over 50"}, "hole_density_of_states_mass_mₑ": 14, "effective_density_of_valence_states_at_300_K_per_cm3": 1.3e+21, "valence_top_at": "L", "distance_to_the_next_valence_band_of_its_spin_eV": 0.29, "distance_to_the_valence_top_of_the_other_spin_eV": 1.44}, "structure": {"cell": {"a": 4.984, "c": 9.153}, "sites": [["Fr", "1a", 0, 0, 0], ["Mo", "1b", 0, 0, 0.5], ["S", "2d", "1/3", "2/3", 0.3071], ["O", "2d", "1/3", "2/3", 0.1484], ["O", "6g", 0.0697, 0.3707, 0.3617]], "relaxed_in": "r²SCAN+U (U = 2.7 eV on Mo)", "starting_structure": "a guess, made by putting other elements into another crystal's structure, with its cell estimated from like compounds, by learned potentials and a fit to DFT's volumes"}, "ground_state": {"method": "r²SCAN+U", "program": "dft", "energy_above_hull_meV_per_atom": 0, "magnetic_order": "ferromagnetic", "kind_of_order_is_decided_in_this_method": false}, "notes_on_the_results": {"notes": ["Electrons, whose edge lies at M: 5.29 mₑ in the ab plane and 230 along c, with a harmonic mean of 7.84. Their density-of-states mass, that of one band with both spins which would hold as many carriers as all their valleys do, is 9.04 mₑ. At the edge's own wavevector, the next band of its spin lies 0.20 eV higher. Among the states within 0.1 eV of the edge, that vertical distance falls to about 0.02 eV. The other spin's edge lies about 0.13 eV higher.", "Holes, whose edge lies at L: 10.9 mₑ in the ab plane and 170 along c, with a harmonic mean of 15.8. Their density-of-states mass, that of one band with both spins which would hold as many carriers as all their valleys do, is 13.7 mₑ. At the edge's own wavevector, the next band of its spin lies 0.31 eV lower. Among the states within 0.1 eV of the edge, that vertical distance falls to about 0.29 eV. The other spin's edge lies about 1.44 eV lower.", "The remaining notes are on the crystal's structure and ground state.", "The magnetic order is undecided, since the lowest states are too close to rank with confidence."], "on_the_method": {"known_error": "We have no test on magnets or on bands as narrow as its electrons' and holes', whose masses depend strongly on the functional and the U, and whose real carriers often hop as small polarons."}}, "run_times": {"this_property": ["r²SCAN+U single point with band energies, 4 runs (12 atoms, 256 k-points, spin-polarised): from 23 s (bands at 58 k-points) to 72 s (bands at 320 k-points) on 16 vCPUs, summing to 2.9 min.", "BoltzTraP2, band interpolation and Boltzmann transport (12 atoms, 8 bands, 322 irreducible k-points): 5 s on 4 vCPUs (AMD EPYC).", "Together these used 46 vCPU-minutes."]}}